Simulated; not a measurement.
{"formula": "K6Na2MnW6O24·12H2O", "space_group": "R-3m", "property": "refractive index and optical absorption", "method": {"name": "r²SCAN+U by independent particles, moved to HSE06's gap, without excitons, local fields, phonons or spin–orbit coupling", "program": "dft", "known_error": "We have no test on magnets, and in our tests on 54 other crystals with direct gaps over 1.2 eV, it missed the refractive index measured below the gap by 3% on average."}, "notes": ["In a magnet one shift for all transitions is crude, and those within an ion's own shell, which colour many such crystals, are missing. If p, d or f levels of W form a band edge, spin–orbit coupling mixes them, which can brighten a weak or forbidden transition, though not one that parity forbids, and can shrink the spread between polarisations.", "The onsets share the error of HSE06's gap. In our tests on 44 magnetic insulators of 3d metals, HSE06 missed the measured gap, mostly an edge of absorption, by 0.7 eV on average, and was usually too wide.", "The remaining notes are on the crystal's structure and ground state.", "In our tests on oxides, the gap in r²SCAN with a U missed measured ones by 0.5 eV on average, and was about as often too wide as too narrow.", "r²SCAN+U can choose the wrong magnetic order, or give one to a crystal that really has none."], "caution": "Some of these results are doubtful; see the notes after them.", "structure": {"cell": {"a": 13.043, "c": 18.267}, "sites": [["K", "18h", 0.1443, 0.8557, 0.1882], ["Na", "6c", 0, 0, 0.2661], ["Mn", "3a", 0, 0, 0], ["W", "18f", 0.2449, 0, 0], ["O", "18h", 0.0746, 0.9254, 0.0517], ["O", "18h", 0.0904, 0.9096, 0.33], ["O", "18h", 0.0884, 0.9116, 0.804], ["O", "18h", 0.1447, 0.8553, 0.945], ["O", "36i", 0.0226, 0.3895, 0.2656], ["H", "18h", 0.0985, 0.9015, 0.8556], ["H", "18h", 0.1261, 0.8739, 0.7774], ["H", "36i", 0.0442, 0.2077, 0.3575]], "relaxed_in": "r²SCAN+U (U = 1.7 eV on Mn and 3 eV on W)", "starting_structure": "a measured one from the Crystallography Open Database"}, "values": {"refractive_index_at_long_wavelengths": 1.73, "electronic_permittivity": 2.99, "refractive_index_at_589_nm": 1.76, "refractive_index_at_589_nm_by_polarisation": {"across c": 1.77, "along c": 1.76}, "birefringence_at_long_wavelengths": 0.002, "birefringence_at_589_nm": 0.009, "abbe_number": 29, "onset_of_direct_absorption_at_1_per_μm_eV": 4.03, "onset_above_band_gap_eV": 0.02, "onset_of_direct_absorption_at_10_per_μm_eV": 4.05, "direct_absorption_at_589_nm_per_μm": 0, "efficiency_of_an_ideal_solar_cell_0.5_μm_thick_by_direct_absorption_percent": 0.0}, "ground_state": {"method": "r²SCAN+U", "program": "dft", "energy_above_hull_meV_per_atom": 0, "magnetic_order": "ferromagnetic", "kind_of_order_is_decided_in_this_method": false}, "notes_on_the_results": {"notes": ["Every transition is moved up by 1.07 eV, which makes the least direct gap 4.03 eV, as in HSE06. That is also its band gap, to within 0.02 eV.", "The transition across r²SCAN+U's least direct gap, at Γ, is weak: its Kane energy 2|p|²/m is 0.55 eV, as a mean over polarisations (0.83 across c and 0.00 along c). That is summed over the 2 transitions within about 0.03 eV of the lowest. The first transition at that point whose mean Kane energy is 1 eV or more lies 1.65 eV higher. But absorption is strong just above that gap, so the transition across the least direct gap doesn't describe the edge.", "Some polarisation reaches 1 per μm at 4.03 eV, but from 4.17 to 4.55 eV none does, and only at 4.56 eV do they all. By axis, it is first reached at 4.03 eV across c and 4.56 eV along c. In between, the strongest absorption falls back to 0.00 per μm, at 4.45 eV.", "Up to 11 eV, the mean ε₂, smoothed by 0.1 eV, has peaks of 0.62 at 5.0 eV and 4.3 at 6.9 eV.", "A weaker band lies below the main absorption, and the onset at 1 per μm may be either's.", "The remaining notes are on the crystal's structure and ground state.", "The magnetic order is undecided, since the lowest states are too close to rank with confidence. The spins lie 9.7 Å or more apart and hardly couple, so they would be paramagnetic at all but the lowest temperatures."]}, "run_times": {"this_property": ["HSE06 single point (75 atoms, 2×2×2 k-mesh, spin-polarised): 55 s on 32 vCPUs (Intel Xeon).", "r²SCAN+U single point with independent-particle optics (75 atoms, 50 k-points, 444 bands, k·p interpolation between the k-points, spin-polarised): 2.4 min on 16 vCPUs (AMD EPYC).", "r²SCAN+U single point with independent-particle optics (75 atoms, 50 k-points, 1 k-point for the optics, 146 empty bands, spin-polarised): 4.0 min on 16 vCPUs (Intel Xeon).", "Together these used 2.2 vCPU-hours."]}}